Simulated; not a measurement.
{"formula": "MnFe4SiB2", "space_group": "I4/mcm", "property": "lattice thermal conductivity", "of": {"temperature_K": 300}, "method": {"name": "the phonons' Boltzmann equation with three-phonon, four-phonon and isotope scattering but none by electrons or spins, and wave-like tunnelling between branches, on forces from r²SCAN", "program": "The DFT code, phono3py 4.13 and FourPhonon 1.3, with our own scripts for the force constants", "known_error": "In our test on six metals, against the lattice's part in published calculations that have the electrons' scattering, three came within 15% and three were about 2 to 4 times too high, and four carbides and nitrides that we checked for their high values were 4 to 9 times too high."}, "notes": ["The crystal is taken as perfectly ordered, and any mixing of its elements on one kind of site, as in a solid solution, would usually lower the conductivity, and greatly if their masses differ widely.", "The conductivity is a mean over directions, for the perfect lattice as it is at 0 K, whether or not that survives to this temperature.", "The force constants were fitted to the forces in 68 randomly displaced supercells, without the long-range forces of Born charges, which need a gap.", "The forces are those of its ferromagnetic order at 0 K. Heat that the spins carry is left out, and so is their scattering of phonons.", "In r²SCAN the crystal has no gap, or one of under 0.1 eV. Heat that electrons carry, which is most of a good metal's, is left out, and so is their scattering of phonons. In our test, InAs, InSb and black phosphorus, whose calculated gaps are under 0.1 eV, came within 13% of their measured conductivities. Cu, TiC and θ-TaN came within 15% of the lattice's part in published calculations that have that scattering, but W was 4 times as high. Al was about 2 to 3.5 times as high as published even without it.", "The strongest bonds set the cubic forces' share, which says little of a loosely held atom.", "The carriers' medians are weighted by the heat that each mode carries, and that of the free path needn't be the product of the other two. These medians follow whichever modes still carry the heat, so more scattering can raise them.", "Branches are counted from the lowest at each wavevector.", "The phonons' mesh has 490 wavevectors, and a listed mode's share of the heat is that of all its equivalent wavevectors together. The modes nearest Γ also stand for the longer waves that the mesh misses, so their shares, and those of the lowest frequencies, depend on the mesh.", "Tunnelling between branches is in the conductivity, and is left out of the shares of the heat and of the medians. Tunnelling isn't calculated again for any figure in grains, with one isotope or without four-phonon scattering.", "The grains' walls are taken to scatter every phonon.", "The heat capacity and the diffusivity too are the vibrations' alone.", "The supercells' electrons are smeared by 0.2 eV, which weakens any anomaly that comes from the Fermi surface.", "Wavevectors q are in the reciprocal axes of the conventional cell.", "The remaining notes are on the crystal's structure and ground state.", "r²SCAN puts the magnetic metals Cr, Fe and Co too low in energy beside many of their compounds, so one that has been made can seem unstable, most of all where that element is among its competing phases.", "r²SCAN can give a metal moments that are too large, or that the real one lacks, and can choose the wrong order."], "structure": {"cell": {"a": 5.557, "c": 10.23}, "sites": [["Mn", "4c", 0, 0, 0], ["Fe", "16l", 0.167, 0.667, 0.1393], ["Si", "4a", 0, 0, 0.25], ["B", "8h", 0.3805, 0.8805, 0]], "relaxed_in": "r²SCAN", "starting_structure": "a calculated one from the Materials Project"}, "values": {"conductivity_W_per_m_K": 16, "conductivity_by_axis_W_per_m_K": {"a": 16, "b": 16, "c": 16}, "isotopically_pure_conductivity_W_per_m_K": 17, "conductivity_in_100_nm_grains_W_per_m_K": 10, "lattice_thermal_diffusivity_mm2_per_s": 4.8, "isochoric_heat_capacity_MJ_per_m3_K": 3.39, "heat_carriers": {"median_free_path_nm": 48, "median_speed_km_per_s": 3.7, "median_lifetime_ps": 13, "percent_of_heat_capacity_that_carries_half_the_heat": 1.3}, "frequency_below_which_heat_is_carried_cm-1": {"50%": 106, "90%": 220}, "percent_of_heat_by_frequency_cm-1": {"0 to 50": 13, "50 to 75": 13, "75 to 100": 22, "100 to 125": 18, "125 to 150": 10, "150 to 175": 5, "175 to 200": 6, "200 to 225": 4, "225 to 250": 5, "over 250": 5}, "percent_of_heat_by_branch": {"1": 23, "2": 21, "3": 30, "4": 3, "5": 2, "6": 1, "7 to 48": 20}, "modes_that_carry_the_most_heat": [{"branch": 3, "at": "q = (1/7, 0, 0)", "equivalent_wavevectors": 4, "frequency_cm-1": 60, "speed_km_per_s": 6.8, "lifetime_ps": 46, "percent_of_heat": 5.9}, {"branch": 3, "at": "q = (1/7, 0, 1/5)", "equivalent_wavevectors": 8, "frequency_cm-1": 80, "speed_km_per_s": 6.9, "lifetime_ps": 21, "percent_of_heat": 4.3}, {"branch": 3, "at": "q = (1/7, 1/7, 1/5)", "equivalent_wavevectors": 8, "frequency_cm-1": 100, "speed_km_per_s": 6.3, "lifetime_ps": 20, "percent_of_heat": 3.1}, {"branch": 3, "at": "q = (0, 0, 1/5)", "equivalent_wavevectors": 2, "frequency_cm-1": 45, "speed_km_per_s": 6.8, "lifetime_ps": 68, "percent_of_heat": 2.9}, {"branch": 3, "at": "q = (1/7, 0, 2/5)", "equivalent_wavevectors": 8, "frequency_cm-1": 110, "speed_km_per_s": 5.8, "lifetime_ps": 20, "percent_of_heat": 2.1}, {"branch": 1, "at": "q = (1/7, 0, 1/5)", "equivalent_wavevectors": 8, "frequency_cm-1": 41, "speed_km_per_s": 3.8, "lifetime_ps": 32, "percent_of_heat": 2.0}, {"branch": 2, "at": "q = (1/7, 0, 0)", "equivalent_wavevectors": 4, "frequency_cm-1": 41, "speed_km_per_s": 4.6, "lifetime_ps": 34, "percent_of_heat": 2.0}, {"branch": 3, "at": "q = (1/7, 1/7, 0)", "equivalent_wavevectors": 4, "frequency_cm-1": 86, "speed_km_per_s": 6.6, "lifetime_ps": 20, "percent_of_heat": 1.9}], "heat_capacity_weighted_anharmonic_linewidth_percent_of_frequency": 0.49, "cubic_forces_at_classical_thermal_displacements_percent_of_harmonic": 13, "four_phonon_percent_of_heat_carrying_phonons_scattering": 4, "tunnelling_percent_of_conductivity": 2}, "ground_state": {"method": "r²SCAN", "program": "dft", "energy_above_hull_meV_per_atom": 31, "magnetic_order": "ferromagnetic"}, "notes_on_the_results": {"notes": ["The conductivity would be 5% higher without four-phonon scattering, and unchanged in the relaxation-time approximation.", "Our own correction for the longest sound waves, which phono3py's mesh samples poorly, gives 12% of the conductivity.", "A separate calculation of its harmonic spectrum, by frozen waves, found no imaginary mode at its own wavevectors."]}, "run_times": {"this_property": ["Drawing of randomly displaced supercells: 2 s on 4 vCPUs (Intel Xeon).", "r²SCAN single point, 72 runs (spin-polarised): from 97 s (48 atoms, 32 k-points) to 94 min (80 atoms, 72 k-points) on 16 vCPUs, summing to 11 h.", "phono3py and FourPhonon, phonon Boltzmann transport with three-phonon scattering and randomly sampled four-phonon processes, after a fit of force constants to given forces (16 atoms, 490 three-phonon q-points): 3.5 min on 16 vCPUs (Intel Xeon).", "Together these used 176 vCPU-hours."]}}